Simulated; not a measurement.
{"formula": "K2OsCl4F2", "space_group": "I4/mmm", "property": "effective masses", "method": {"name": "r²SCAN+rVV10 without spin–orbit coupling or phonons, as the bare bands' conductivity masses, averaged over each edge's carriers at 300 K", "program": "The DFT code and BoltzTraP2 26.3.1"}, "notes": ["A carrier's mass is the harmonic mean over directions.", "The distance to the next band is the least at one k-point, among the states within 0.1 eV of the edge.", "Spin–orbit coupling on its heavy atoms can change the masses markedly.", "The moments are held in their order, which a real crystal may have lost at 300 K. Another order, even of nearly the same energy, can halve or double a heavy mass.", "Values are capped at 50 mₑ. A heavier mass is only rough, and the interpolation's noise can make it far too light.", "The remaining notes are on the crystal's structure and ground state.", "Without a U, the gap in r²SCAN+rVV10 of a compound with moments on an open d shell can be several times too narrow.", "With spin–orbit coupling a gap in r²SCAN+rVV10 is usually too narrow, so it needn't be nearer the real one than the gap without.", "The magnetic orders were compared without spin–orbit coupling, which is strong on Os, and can change which is lowest.", "r²SCAN+rVV10 can choose the wrong magnetic order, or give one to a crystal that really has none."], "caution": "Some of these results are doubtful; see the notes after them.", "structure": {"cell": {"a": 6.906, "c": 8.479}, "sites": [["K", "4d", 0, 0.5, 0.25], ["Os", "2a", 0, 0, 0], ["Cl", "8h", 0.241, 0.241, 0], ["F", "4e", 0, 0, 0.2244]], "relaxed_in": "r²SCAN+rVV10", "starting_structure": "a calculated one, made by putting other elements into a structure from the Materials Project or the Crystallography Open Database and relaxing it with the learned potential PET-OMat"}, "values": {"electron_mass_mₑ": 31, "electron_masses_by_direction_mₑ": {"in the ab plane": 30, "along c": 34}, "electron_density_of_states_mass_mₑ": 17, "effective_density_of_conduction_states_at_300_K_per_cm3": 1.7e+21, "distance_to_the_next_conduction_band_of_its_spin_eV": 0.0, "hole_mass_mₑ": 2.1, "hole_masses_by_direction_mₑ": {"in the ab plane": 1.4, "along c": "over 50"}, "hole_density_of_states_mass_mₑ": 3.6, "effective_density_of_valence_states_at_300_K_per_cm3": 1.7e+20, "distance_to_the_next_valence_band_of_its_spin_eV": 0.5}, "ground_state": {"method": "r²SCAN+rVV10", "program": "dft", "energy_above_hull_meV_per_atom": 1, "magnetic_order": "antiferromagnetic"}, "notes_on_the_results": {"notes": ["Holes: 1.40 mₑ in the ab plane and 28000 along c, with a harmonic mean of 2.11. Their density-of-states mass, with all bands and valleys, is 3.57 mₑ. At the edge's own wavevector, the next band of its spin lies 0.50 eV lower. Among the states within 0.1 eV of the edge, that vertical distance is no smaller.", "The gap of these bands, 0.96 eV, is well under HSE06's, 2.22, so their edges may be other states than the real ones, or have other shapes.", "The magnetic cell is twice as large as the crystal's primitive cell. That folds the bands, so the next band can be the same one, brought from another wavevector.", "The remaining notes are on the crystal's structure and ground state.", "By the formula's charges, its Os has four 5d electrons, and in an octahedron spin–orbit coupling usually leaves such an ion with no moment (J = 0). So the real crystal may well have no moments on Os, and no order of them. In our tests K₂OsBr₆ and Ba₂YIrO₆ kept their moments even with the coupling, though both are really non-magnetic (Warzanowski et al., doi:10.1103/PhysRevB.108.125120, 2023; and Hammerath et al., arXiv:1707.06027, 2017)."], "on_the_method": {"known_error": "We have no test on magnets or on bands as narrow as its electrons', whose masses depend strongly on the functional, and whose real carriers often hop as small polarons."}}, "run_times": {"this_property": ["r²SCAN+rVV10 single point with band energies, 6 runs (18 atoms, 96 k-points, spin-polarised): from 7 s (bands at 24 k-points) to 1.8 min (bands at 320 k-points) on 16 vCPUs, summing to 3.8 min.", "BoltzTraP2, band interpolation and Boltzmann transport (18 atoms, 8 bands, 199 irreducible k-points): 3 s on 4 vCPUs (AMD EPYC).", "Together these used 62 vCPU-minutes."]}}